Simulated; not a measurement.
{"formula": "Ti3Al5", "space_group": "Cmmm", "property": "magnetic ground state among collinear orders", "method": {"name": "r²SCAN", "program": "dft", "known_error": "On metals with no moment on V to Ni or in an f shell in our tests, it told rightly whether a magnet has a net moment or is an antiferromagnet in 4 of 7, gave moments to 7 of 18 that have no magnetic order, and made weak magnets' moments several times too large. Its competing phases and elements may have used any of our builds. Put on one zero, their energies agreed within 0.13 meV per atom in nine of ten, but about one magnetic run in fifty ended in another state."}, "notes": ["The moments are spins alone, and a site's is that within a sphere whose radius is about 0.4 of its atom's shortest bond.", "A label such as Ti1 counts that element's sites, in the structure's order."], "caution": "Some of these results are doubtful; see the notes after them.", "values": {"magnetic_order": "ferromagnetic", "kind_of_order_is_decided_in_this_method": true, "net_moment_μB_per_formula_unit": 0.81, "magnetisation_T": 0.074, "site_moments_μB": {"Ti1": 0.46, "Ti2": 0.09}, "spin_polarisation_at_fermi_level_percent": -29, "list_of_orders": [{"order": "parallel spins", "energy_meV_per_magnetic_atom": 0}, {"order": "spins opposed in all of the Ti1–Ti1 pairs at 3.90 Å and half at 5.71 Å (0.3 μB on Ti)", "energy_meV_per_magnetic_atom": 3.7}, {"order": "spins opposed in none of the Ti1–Ti1 pairs at 3.90 Å and all at 5.71 Å", "energy_meV_per_magnetic_atom": 4.7}, {"order": "spins opposed in all of the Ti1–Ti1 pairs at 3.90 Å and none at 5.71 Å", "energy_meV_per_magnetic_atom": 5.8}]}, "structure": {"cell": {"a": 7.928, "b": 8.216, "c": 3.9}, "sites": [["Ti", "2a", 0, 0, 0], ["Ti", "4h", 0.2574, 0, 0.5], ["Al", "2b", 0.5, 0, 0], ["Al", "4e", 0.25, 0.25, 0], ["Al", "4j", 0, 0.2427, 0.5]], "relaxed_in": "r²SCAN", "starting_structure": "a calculated one from the Alexandria database"}, "ground_state": {"method": "r²SCAN", "program": "dft", "energy_above_hull_meV_per_atom": 38}, "notes_on_the_results": {"notes": ["By their coarse meshes of k-points, the list's energies can be several meV off.", "The polarisation is averaged over about 0.1 eV, and is negative since it favours the minority spin.", "Another structure of this formula, one from Alexandria in space group I4/mmm, lies 30 meV per atom below the crystal.", "DFT often gives a metal weak moments that the real one lacks, so this one's may not be real.", "This is the lowest state found from seven collinear starts. The list's distances and energies, per magnetic atom, are from rougher runs with fewer k-points, on the structure relaxed from parallel spins. With the full k-points, and relaxed only where that promised a gain, the best other state lies 5.9 meV per magnetic atom higher. The list leaves out further states, from +6.8 up. The atoms that count as magnetic here are 1/3 of the Ti."]}}